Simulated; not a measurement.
{"formula": "Ca4Bi3", "space_group": "I-43d", "property": "orbital make-up of the electronic states", "method": {"name": "r²SCAN+rVV10, with Löwdin's projections of the states", "program": "our DFT code", "known_error": "In our tests on 61 crystals, our DFT code and VASP agreed within 0.05 eV on a centre and 1 point on a share nine times in ten, but another choice of orbitals often changes a share by 10 to 60% of itself, and typically moves a centre by 0.1 eV, or by 0.3 for an early metal's d and 0.7 for a metal's p."}, "notes": ["Our DFT code projects the states on free atoms' orbitals, made orthogonal by Löwdin's method, and our own script averages over energy, so counts and shares are approximate.", "A shell's centre is the mean energy of the middle 80% of its filled states, over all its element's atoms, and its marks are the means around their 10% and 90% points. Its count includes its share of the bonds, so a formally empty shell has one too.", "Energies are from the Fermi level, and states are counted down to −17 eV. A shell may have gaps between its marks, so its centre is a mean and needn't be a level. Weight in a distant band can pull a mark far out, and the centre too.", "Densities of states are of both spins, and are converged to about 5%, except beside narrow peaks and in dips. Those at the Fermi level are averaged over about 0.1 eV, so beside a steep edge they take in its tail.", "The rest of the states lies in shells that aren't named, such as most elements' outer s, or in no orbital, as between the atoms. Most metals' empty p shells aren't projected on, so their neighbours' counts and shares take in part of that weight.", "The empty d shell of Ca is projected on for the shares, and not for the counts.", "The d shell of Ca is wide enough to take in part of the neighbours' states, so its weight at the Fermi level can be too high.", "These states are calculated without spin–orbit coupling, which would split Bi 6p."], "caution": "The crystal's structure or ground state is in some doubt; see the notes after the results.", "values": {"filled_shells": {"Bi 6s": {"electrons_per_atom": 1.8, "centre_eV": -9.97, "lower_mark_eV": -10.3, "upper_mark_eV": -9.2}, "Bi 6p": {"electrons_per_atom": 4.7, "centre_eV": -1.35, "lower_mark_eV": -2.7, "upper_mark_eV": -0.3}}, "states_at_the_fermi_level_per_eV_per_atom": 0.71, "mean_states_per_eV_per_atom_in_ranges_from_the_fermi_level": {"−1.5 to 0 eV": 0.91, "−0.3 to 0 eV": 0.7, "0 to 0.3 eV": 0.38, "0 to 1.5 eV": 0.096}, "shares_at_the_fermi_level_percent": {"Bi 6p": 71, "Ca 3d": 26, "the rest": 3}, "states_at_the_fermi_level_per_eV_per_atom_of_its_element": {"Ca 3d": 0.32, "Bi 6s": 0.005, "Bi 6p": 1.18}}, "structure": {"cell": {"a": 9.593}, "sites": [["Ca", "16c", 0.0745, 0.0745, 0.0745], ["Bi", "12a", 0.375, 0, 0.25]], "relaxed_in": "r²SCAN+rVV10", "starting_structure": "a calculated one, made by putting other elements into a structure from the Materials Project or the Crystallography Open Database and relaxing it with the learned potential PET-OMat"}, "ground_state": {"method": "r²SCAN+rVV10", "program": "our DFT code", "energy_above_hull_meV_per_atom": 0, "magnetic_order": "none"}, "notes_on_the_results": {"notes": ["Within 1.5 eV of the Fermi level the density of states, per eV and atom and averaged over about 0.1 eV, is highest (1.30) at −0.45 eV. It stays above half of that from −0.97 to −0.23 eV. Within 1.5 eV of the Fermi level it is lowest (0.000) at +1.30 eV.", "The remaining notes are on the crystal's structure and ground state.", "Spin–orbit coupling takes the ground state's density of states at the Fermi level from 0.71 to 0.42 per eV per atom. So large a change may come from a sharp peak, and is then unreliable."]}, "run_times": {"this_property": ["Our DFT code, r²SCAN+rVV10 single point with density of states, 2 runs (14 atoms, 6×6×6 k-mesh, 10×10×10 k-mesh for the density of states): 35 to 46 s each on 16 vCPUs (AMD EPYC).", "Of these, the runs added for the analysis of the shells (methods run: r²SCAN+rVV10) used 9.3 vCPU-minutes.", "Of these, the runs added for the analysis of the Fermi level (methods run: r²SCAN+rVV10) used 12 vCPU-minutes.", "A calculation may also rest on runs that weren't added for it."]}}